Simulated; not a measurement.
{"formula": "Y6C2I7", "space_group": "C2/m", "property": "relaxed structure and formation energy", "method": {"name": "r²SCAN+rVV10", "program": "our DFT code", "known_error": "On compounds with a large volume per atom in our tests, it missed measured formation enthalpies by 0.06 eV per atom and volumes by 1.7% on average. Its competing phases and elements may have used one too. Put on one zero, their energies agreed within 0.13 meV per atom in nine of ten, but about one magnetic run in fifty ended in another state."}, "notes": ["A learned potential took the relaxation's first steps, and DFT finished it. No distortion of lower symmetry was looked for, except any that an order of spins or orbitals brings, so the crystal may be unstable against one.", "The values with spin–orbit coupling rest on a further run, with no atom moved and the spins started along c. All the others leave it out. In our tests on six compounds, our DFT code and VASP differed by 0.01 eV per atom on average in the coupling's effect on the formation energy.", "The hull is built from a list of measured and predicted phases of these elements, in the same method. Most of those were relaxed by a learned potential and then loosely by DFT, which in a few left the potential's cell as it was.", "In our tests the cohesive energies of 22 transition metals missed by 0.4 eV per atom on average, and a compound carries its elements' errors in proportion.", "The states at the Fermi level are averaged over about 0.1 eV.", "A label such as Y1 counts that element's sites, in the structure's order.", "The formation energy is relative to hcp Y (ferromagnetic in r²SCAN+rVV10, unlike the real metal; the moments lower that metal by about 40 meV per Y atom), graphite and solid I₂.", "Our list of phases has no other structure of this formula, so none was compared.", "Without a U, r²SCAN+rVV10 can turn an insulating oxide or halide with moments into a metal.", "r²SCAN+rVV10 can give a metal moments that are too large, or that the real one lacks, and can choose the wrong order."], "caution": "Some of these results are doubtful; see the notes after them.", "structure": {"cell": {"a": 21.613, "b": 3.918, "c": 12.439, "beta": 123.46}, "sites": [["Y", "4i", 0.1899, 0, 0.8698], ["Y", "4i", 0.2669, 0, 0.3231], ["Y", "4i", 0.3629, 0, 0.9423], ["C", "4i", 0.2203, 0, 0.1001], ["I", "2a", 0, 0, 0], ["I", "4i", 0.1063, 0, 0.5587], ["I", "4i", 0.3396, 0, 0.667], ["I", "4i", 0.4454, 0, 0.2289]], "relaxed_in": "r²SCAN+rVV10", "before_relaxation": {"source": "a calculated one from the Materials Project", "space_group": "C2/m", "cell": {"a": 21.769, "b": 3.941, "c": 12.688, "beta": 122.99}, "sites": [["Y", "4i", 0.191, 0, 0.8728], ["Y", "4i", 0.2649, 0, 0.3142], ["Y", "4i", 0.3624, 0, 0.943], ["C", "4i", 0.2193, 0, 0.0961], ["I", "2a", 0, 0, 0], ["I", "4i", 0.1095, 0, 0.5645], ["I", "4i", 0.339, 0, 0.6711], ["I", "4i", 0.4429, 0, 0.2241]]}}, "values": {"formation_energy_eV_per_atom": -1.302, "energy_above_hull_meV_per_atom": 0, "cohesive_energy_eV_per_atom": 4.75, "band_gap_eV": 0.0, "states_at_fermi_level_per_eV_per_atom": 0.26, "unenhanced_sommerfeld_coefficient_mJ_per_K2_per_mol_of_atoms": 0.62, "density_g_per_cm3": 5.46, "volume_Å3_per_atom": 29.29, "magnetic_order": "ferromagnetic", "kind_of_order_is_decided_in_this_method": false, "net_moment_μB_per_formula_unit": 0.68, "formation_energy_with_spin_orbit_eV_per_atom": -1.289, "band_gap_with_spin_orbit_eV": 0.0, "dimensions_of_bonding": 3, "is_polar": false, "nearest_neighbours_Å": {"Y–C": 2.37, "Y–I": 2.98}, "neighbours": {"Y1": "3 C (1 at 2.56 and 2 at 2.64 Å), 3 I (2 at 3.15 and 1 at 3.25 Å) and 7 Y at 3.33 to 3.68 Å [YC₃I₃ octahedron, angles 75 to 97°]", "Y2": "1 C at 2.37 Å, 5 I (2 at 3.01, 2 at 3.08 and 1 at 3.66 Å) and 4 Y (2 at 3.52 and 2 at 3.60 Å) [YCI₅ octahedron, uneven bonds, angles 75 to 105°]", "Y3": "2 C at 2.51 Å (103° apart), 4 I (1 at 2.98, 1 at 3.17 and 2 at 3.28 Å) and 5 Y (1 at 3.33, 2 at 3.52 and 2 at 3.68 Å) [YC₂I₄ octahedron, uneven bonds, angles 73 to 103°]", "C": "6 Y at 2.37 to 2.64 Å", "I1": "4 Y at 3.28 Å", "I2 and I4": "3 Y at 2.98 to 3.25 Å", "I3": "4 Y (2 at 3.08, 1 at 3.17 and 1 at 3.66 Å)"}, "lowest_mixture_of_other_formulas": [{"formula": "Y3CI3", "space_group": "P2_1/m", "share_of_atoms": 0.7, "formation_energy_eV_per_atom": -1.232, "structure_is_by_analogy": true}, {"formula": "Y3CI5", "space_group": "P-1", "share_of_atoms": 0.3, "formation_energy_eV_per_atom": -1.435, "structure_is_by_analogy": true}], "energy_above_that_mixture_meV_per_atom": -9}, "notes_on_the_results": {"notes": ["Through its 3 C and 3 I, Y1 shares edges with 9 Y, and corners with 3 Y (Y–C–Y 172 to 175°). Through its 1 C and 5 I, Y2 shares edges with 8 Y, and corners with 2 Y (Y–C/I–Y 167 to 172°). Through its 2 C and 4 I, Y3 shares edges with 8 Y, and corners with 5 Y (Y–C/I–Y 167 to 180°).", "The strongest bonds, judged by their lengths, form a three-dimensional network, which would be layers without the Y–I bonds of 3.66 Å or more.", "The relaxed crystal is itself among the listed phases, one from the Materials Project, and the Materials Project or the COD lists a sample in its space group.", "The magnetic order is undecided, since the lowest states are too close to rank with confidence.", "Its electrons could fill whole bands, but these overlap the next by at least 0.71 eV.", "Its states at the Fermi level have no value with spin–orbit coupling, since the ground state and the further runs with it and without it don't all have the same net moment, which may or may not be the coupling's doing."]}, "run_times": {"relaxation_and_ground_state": ["Our DFT code, r²SCAN+rVV10 single point (15 atoms, 24 k-points, spin-polarised): 40 s on 4 vCPUs (AMD EPYC).", "Our DFT code, r²SCAN+rVV10 single point, 12 runs (15 atoms): from 9 s (81 k-points, light settings) to 58 s (216 k-points, spin-polarised) on 16 vCPUs (AMD EPYC), summing to 4.8 min.", "Our DFT code, r²SCAN+rVV10 relaxation, 2 runs (15 atoms, 80 k-points): 20 s (6 steps) and 81 s (spin-polarised, 7 steps) on 16 vCPUs (AMD EPYC).", "Our DFT code, r²SCAN+rVV10 single point with band energies, 6 runs (15 atoms, 216 k-points, spin-polarised): from 51 s (bands at 15 k-points) to 93 s (bands at 169 k-points) on 16 vCPUs (AMD EPYC), summing to 7.3 min.", "Our DFT code, r²SCAN+rVV10 single point with density of states, 2 runs (15 atoms, 48 k-points, 384-point k-mesh for the density of states, spin-polarised): 34 s each on 16 vCPUs (AMD EPYC).", "Our DFT code, r²SCAN+rVV10+SOC single point with density of states (15 atoms, 48 k-points, 384-point k-mesh for the density of states): 12 min on 16 vCPUs (AMD EPYC).", "Together these used 7.2 vCPU-hours."]}}